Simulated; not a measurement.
{"film": "amorphous In–Ga–Zn oxide (In:Ga:Zn = 1:1:2)", "defect": "one F in place of an O", "series": "F atoms in place of O in amorphous In–Ga–Zn oxide (In:Ga:Zn = 1:1:2), from site to site", "method": "Plane-wave PAW DFT in our DFT code, at the one k-point (¼, ¼, ¼) and at the film's own fixed lattice. r²SCAN found the structures, with the middle of a smooth cutoff at 330 eV in the searches and then at 540 eV. HSE06, DD-PBE0 and HISS are single points at those structures, at 510 eV. DD-PBE0 has 1/ε∞ = 0.28 of exact exchange, by the film's calculated ε∞, and HISS is a double range-separated hybrid. An even number of electrons was relaxed without spin, and then tested for a lower magnetic state in r²SCAN, but not in the hybrids. \"HSE06, relaxed\" is no single point, but has each structure converged again in HSE06. At each charge DFT relaxed starting structures about the site. Where a first round of those gave a form of the wanted sort, with an even number of electrons, a learned potential proposed more. The lowest form of that sort was taken, which needn't be the lowest in the cell. Where hops were searched, it then settled, step by step, into any lower minimum that it reaches with its charge kept, either over less than 0.2 eV or, if that minimum is no hop away, by a way no higher than its lowest hop. The film wasn't annealed about it. At +1 it's the ion F⁻ at the chosen O's site, or within 2.5 Å of it. At −1, r²SCAN searched for a form that traps two further electrons on metals, of which one lies within 4.2 Å of that site or of the ion. Where there is none, or the level (+1/−1) lies over the conduction edge, it's a shallow donor as far as this search shows, and any such trap is at most metastable. Its starts had the ion at or beside its site, so that form and level are for an ion that has had no time to diffuse away. Parting into a neutral vacancy and a distant ion is often lower, and is estimated apart, where both were calculated. That adds the vacancy's formation energy to that of the added ion that is its cell's lowest in r²SCAN, with no interaction or barrier. Charge 0 wasn't searched, since all three traps of one electron that we tested gave it to the band in a larger cell. A formation energy has the Fermi level at the same method's conduction edge, counts F from ½F₂ and O from ½O₂ at rest, and has Kumagai and Oba's correction for a charge's images. A level (q/q′) is the Fermi level at which those charges' lowest forms tie. Unless they say otherwise, levels are counted from the same method's conduction edge in the perfect cell, with its atoms at rest, so a positive one is in the band. The valence edge is that cell's highest filled level, and a level under it means that the holes would rather be in the band. Two charges' forms may lie at different places, and what is calculated from both then includes the energy of that move. The edges are from a 2×2×2 mesh through Γ. Electrons that spread over more than a quarter of the atoms are the band's, and give no value. Atoms' charges and spins, lengths and harmonic wavenumbers are r²SCAN's, the last with all but the defect's own atoms held. A free energy adds the ideal gases, those atoms' modes and an O₂'s spin states, less the chosen O's three modes for each O of the film that those atoms include or replace, and no other change in the film's vibrations or edges. To see whether the glass itself had relaxed, each of r²SCAN's forms was undone and relaxed, which can miss a gain. A form one hop away wasn't, and may include one. It's the end of a hop that was recorded, and others may end lower. In, Ga and Zn count as bonded to O, F or N within 2.65, 2.35 and 2.5 Å, and to Cl within 0.35 more. Two anions are bonded within 2.1 Å, or 2.3 with Cl. A metal's count of O leaves out an added O₂. Its bond to O is broken or made if it passes that length by 0.15 Å on both sides. Coordinates are in Å from the middle of the defect's anions, or from the O that has most of a lone hole, as are a form's distances to the chosen site and to other forms. The film's change leaves out any atom that is added or taken out, with its bonds.", "film's_making": "The film is modelled by 8 cubic, periodic and stoichiometric cells of 162 atoms, with no surface and no hydrogen of their own. A learned potential cooled each from a melt, at 30 K/ps from 1,900 to 700 K, at no pressure. Most compositions were cooled more slowly, but those like this one then tend to crystallise. r²SCAN relaxed the cells to zero pressure, though a cube keeps a shear stress of about 1 GPa, and aged them: it put a vacancy (neutral, and +2) or a proton at each O, or a hydride beside each metal atom, relaxed, undid that and relaxed again, and kept any form that was over 0.04 eV lower with no O–O or metal–metal bond. A wider search can still find lower ones. A sputtered or ALD film isn't made so, and its structure may differ.", "known_errors": "At 30 sites of ten such defects in three compositions, r²SCAN's search was repeated with up to twice the starts and other random shakes. Of their 55 forms, 51 kept their energy within 0.05 eV. The other four differed by 0.3 to 0.5 eV (20 to 35% of r²SCAN's mean gap), two each way, so a search can miss a lower form. The two that fell were among the five traps beside F or Cl, so the level (+1/−1) may well be too high, there by 0.15 eV. In cells four times as large, relaxed again in r²SCAN at the lower cutoff and with no new search, 55 formation energies moved by 0.13 eV, and 39 levels by 0.12 (root mean squares; both about 9% of that gap). Those of charged added O, of two holes and of two trapped electrons moved by up to 0.5. At the same structures, 16 r²SCAN levels differed in VASP by 0.04 eV, and 47 formation energies by 0.08 (root mean squares; 3 and 6% of that gap). From each method's conduction edge, 27 two-electron levels of added O, and of N, F or Cl in an O's place, lay on average 0.60 eV higher in r²SCAN than in the RPA with G₀W₀'s edge, and 0.42 higher in HSE06 (20 and 14% of G₀W₀'s gap). DD-PBE0's and HISS's differed from the RPA's by 2 and 4% of it (root mean squares).", "lab_check": "No energy or level of this defect in an amorphous film was compared with a measurement, so those and their trends with composition are unchecked. In crystals, the enthalpies of making ZnF₂ and GaF₃ from their metals' oxides and F₂, with O₂ given off, were compared with measured ones, at 298 K and with r²SCAN's harmonic modes. HSE06's were 2.5% off (0.05 eV for each F; a root mean square), within our bar of 0.2 eV, r²SCAN's and DD-PBE0's 3%, and HISS's 6%. In crystalline In₂O₃ and ZnO, r²SCAN's search found no form that traps further electrons. That agrees with measured films of In₂O₃ and (Mg,Zn)O, in which F is a shallow donor, though most of their F gives no carrier. HSE06's gap of amorphous InGaZnO₄ is 21% under measured ones, and DD-PBE0's and HISS's are 8 to 9% over.", "cell": {"atoms": "In18 Ga18 Zn36 O90", "side_Å": 12.83, "film's_density_g/cm³": 5.67}, "site": "cell 5, site 159 (Ga2Zn), an O that was chosen at random, apart from its cell's others", "that_O_in_the_perfect_film": {"its_metals_(and_how_many_O_each_has)": "Ga at 1.80 Å (4 O), Ga at 1.88 Å (4 O), Zn at 1.96 Å (4 O)", "Bader_charge_e": -1.29, "electron's_potential_energy_over_the_mean_at_O_eV": -0.2, "atoms_within_3.5_Å_of_it_xyz": "O 0.00 0.00 0.00; Ga 1.49 -0.14 1.01; Ga -1.45 0.69 0.98; Zn -0.14 -1.48 -1.28; O -2.20 -0.86 1.52; O 0.17 2.82 -0.75; O 2.28 -1.76 0.64; O -2.48 1.73 -0.15; O 1.18 0.11 2.83; O 2.80 1.17 0.93; O -1.80 -1.34 -2.27; O -0.14 -3.25 -0.30; O -1.19 1.76 2.52; O 2.36 1.01 -2.12; O 1.28 -1.63 -2.71; Zn 0.84 2.25 -2.46"}, "cell's_gap_eV": {"r²SCAN": 1.43, "HSE06": 2.56, "DD-PBE0": 3.55, "HISS": 3.47, "HSE06, relaxed": 2.6}, "calculated_static_permittivity_in_the_correction": 11.5, "charges": [{"charge": "+1", "starting_structures": "24", "it_is": "a fluoride ion", "its_anions": [{"atom": "F", "its_metals_(and_how_many_O_each_has)": "Ga at 1.88 Å (3 O), Ga at 2.11 Å (3 O), Zn at 2.25 Å (3 O)", "Bader_charge_e": -0.78}], "from_the_chosen_site_Å": 0.04, "film's_change": {"furthest_move": "Zn by 0.28 Å"}, "atoms_within_3.5_Å_xyz": "F 0.00 0.00 0.00; Ga 1.58 -0.17 1.01; Ga -1.62 0.78 1.10; Zn -0.11 -1.70 -1.48; O -2.12 -0.87 1.51; O 0.18 2.78 -0.77; O 2.24 -1.77 0.50; O 1.17 0.11 2.76; O -2.47 1.74 -0.19; O 2.78 1.19 0.87; O -1.78 -1.33 -2.30; O -0.15 -3.26 -0.32; O 2.33 0.99 -2.14; O -1.20 1.82 2.55; Zn 0.84 2.28 -2.52", "its_own_atoms'_wavenumbers_cm⁻¹": [432, 239, 209], "formation_energy_eV": {"r²SCAN": -0.31, "HSE06": -0.05, "DD-PBE0": 0.36, "HISS": 0.34, "HSE06, relaxed": -0.03}, "of_which_the_images'_correction_in_r²SCAN_eV": 0.14, "to_add_for_a_free_energy_eV": {"against": "1 bar of F₂ and 0.2 bar of O₂", "100 °C": -0.08, "250 °C": -0.1}}, {"charge": "−1", "starting_structures": "38, of which 21 shared their charge with a band, or had no bond to hold it", "it_is": "a fluoride ion, with two electrons trapped near it", "its_anions": [{"atom": "F", "its_metals_(and_how_many_O_each_has)": "Zn at 1.96 Å (3 O), Zn at 2.08 Å (3 O), Zn at 2.27 Å (4 O)", "Bader_charge_e": -0.8}], "trapped_electrons": {"of_the_highest_filled_level": "Ga with 3 O has 21% (and gains 0.69 e), Ga with 3 O has 14% (and gains 0.43 e)", "closest_of_those_metals": "Ga–Ga at 2.44 Å, against 3.05 in the perfect film"}, "from_the_chosen_site_Å": 1.52, "film's_change": {"furthest_move": "Ga by 0.40 Å"}, "atoms_within_3.5_Å_xyz": "F 0.00 0.00 0.00; Zn 0.11 -1.96 -0.02; Zn -1.51 0.04 -1.44; Zn 0.98 1.84 -0.91; O -1.65 -1.83 -0.86; O -0.18 1.11 -2.38; Ga -0.97 0.46 2.46; O 0.40 2.58 0.76; O 2.64 0.75 -0.68; O 1.61 -1.98 -1.33; Ga 1.38 -0.20 2.52; O -2.18 1.45 1.41; Ga 2.73 -0.62 -1.90", "its_own_atoms'_wavenumbers_cm⁻¹": [390, 282, 188], "trapped_electrons'_Kohn–Sham_level_from_the_conduction_edge_eV": {"r²SCAN": -0.48, "HSE06": -1.16, "DD-PBE0": -2.06, "HISS": -1.74, "HSE06, relaxed": -1.21}, "formation_energy_eV": {"r²SCAN": 0.95, "HSE06": 0.86, "DD-PBE0": 0.46, "HISS": 0.66, "HSE06, relaxed": 0.83}, "of_which_the_images'_correction_in_r²SCAN_eV": 0.11, "to_add_for_a_free_energy_eV": {"against": "1 bar of F₂ and 0.2 bar of O₂", "100 °C": -0.08}}], "between_the_charges'_forms_in_r²SCAN_Å": {"+1 and −1": 1.6}, "levels_from_the_conduction_edge_eV": {"(+1/−1)": {"r²SCAN": 0.63, "HSE06": 0.45, "DD-PBE0": 0.05, "HISS": 0.16, "HSE06, relaxed": 0.43}}, "stablest_of_these_charges_at_the_conduction_edge,_before_any_hop": {"r²SCAN": "+1", "HSE06": "+1", "DD-PBE0": "+1", "HISS": "+1", "HSE06, relaxed": "+1"}, "those_methods_agree_on_it": true, "formation_energy_of_this_site's_bare_vacancy,_before_any_settling_elsewhere,_by_charge_eV": {"+2": {"r²SCAN": 3.77, "HSE06": 3.98, "DD-PBE0": 4.85, "HISS": 4.89, "HSE06, relaxed": 4.02}, "0": {"r²SCAN": 3.97, "HSE06": 3.86, "DD-PBE0": 3.93, "HISS": 4.3, "HSE06, relaxed": 3.86}}, "energy_of_filling_it_from_½F₂,_with_electrons_at_the_conduction_edge_eV": {"from charge 0 to +1": {"r²SCAN": -4.29, "HSE06": -3.91, "DD-PBE0": -3.57, "HISS": -3.97, "HSE06, relaxed": -3.88}, "from charge +2 to +1": {"r²SCAN": -4.08, "HSE06": -4.03, "DD-PBE0": -4.49, "HISS": -4.56, "HSE06, relaxed": -4.04}}, "if_it_parts_into_that_vacancy_and_a_distant_ion": {"added_ions_compared_in_this_cell": 2, "formation_energy_of_the_lowest_at_−1_eV": {"r²SCAN": -3.37, "HSE06": -3.38, "DD-PBE0": -3.84, "HISS": -4.01, "HSE06, relaxed": -3.4}, "its_sum_with_the_neutral_vacancy's_eV": {"r²SCAN": 0.61, "HSE06": 0.48, "DD-PBE0": 0.09, "HISS": 0.29, "HSE06, relaxed": 0.46}, "that_sum_over_the_searched_form_at_−1_eV": {"r²SCAN": -0.34, "HSE06": -0.38, "DD-PBE0": -0.37, "HISS": -0.37, "HSE06, relaxed": -0.37}, "level_(+1/−1)_with_that_sum,_from_the_conduction_edge_eV": {"r²SCAN": 0.46, "HSE06": 0.26, "DD-PBE0": -0.13, "HISS": -0.02, "HSE06, relaxed": 0.24}}, "notes": ["At charge −1, in r²SCAN, the highest filled level lies within 0.55 eV of the conduction edge, so in a larger cell the band may take its electrons.", "In r²SCAN, HSE06, DD-PBE0, HISS and relaxed HSE06 it's a shallow donor here, unless the ion can leave its site behind, and this form at −1 is at most metastable."], "note_on_the_runs": "A run of rough relaxations has up to four, with the time of all and the steps of the longest.", "run_times": ["rough r²SCAN relaxations of a search, in our DFT code, 22 runs (162 atoms): 76 to 1,693 s each on 4 vCPUs (AMD EPYC, Intel Xeon).", "relaxations with a learned potential, and not DFT (162 atoms): 8 s on one shared H100.", "r²SCAN relaxation and single point, in our DFT code, 3 runs (162 atoms): 205 to 516 s each on 8 vCPUs (AMD EPYC, Intel Xeon).", "single points in HSE06, DD-PBE0, HISS, with the search for lower states, in our DFT code, 2 runs (162 atoms): 39 to 41 s each on one H100.", "HSE06 relaxation and single point, in our DFT code, 2 runs (162 atoms): 29 to 35 s each on one H100.", "r²SCAN force constants by finite differences, in our DFT code, 3 runs (162 atoms): 285 to 404 s each on 8 vCPUs (AMD EPYC, Intel Xeon).", "the molecule F₂ in each method, with its modes, in our DFT code (2 atoms): 385 s on 8 vCPUs (Intel Xeon).", "the molecule O₂ in each method, in our DFT code (2 atoms): 54 s on one H200.", "rough r²SCAN relaxations of a search, in our DFT code (162 atoms): 54 s on 8 vCPUs (AMD EPYC).", "single points in HSE06, DD-PBE0, HISS, with the search for lower states, in our DFT code (162 atoms): 36 s on one H200.", "HSE06 relaxation and single point, in our DFT code (162 atoms): 22 s on one H200.", "single points in r²SCAN, HSE06, DD-PBE0, HISS, with the search for lower states, in our DFT code (162 atoms): 134 s on one H200.", "single points in HSE06, with the search for lower states, in our DFT code (162 atoms): 33 s on one H200."]}